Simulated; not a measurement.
{"series": "RuF4*, on the clean faces of conductors", "what_changes": "the face", "about": "These values are gathered from the members' own records, and the series may have further members that aren't given here. A pair of members is compared in the methods that have both. The methods disagree on it if two put it in opposite orders, each by more than any stated margin, and it's otherwise too close to tell if one is within that margin. Signs are counted likewise. A percentage is null where the mean size is within the margin. Agreement between methods doesn't show that they're right.", "quantities": [{"quantity": "the energy of RuF4(g) → RuF4*, in eV", "methods_and_checks": ["Plane-wave PAW DFT. rev-vdW-DF2 made the structures and vibrations, from starts that learned potentials proposed, and r²SCAN+rVV10, optB88-vdW and RPBE are single points on those structures. optB88-vdW is close kin to rev-vdW-DF2, so their agreement shows little, and RPBE has no dispersion, so it binds large fragments too weakly. A star marks what is adsorbed. Each fragment is alone in its cell on a clean face, where a film that grows is crowded and rough. Energies are electronic, with no zero-point energy unless they say so. Against 9 binding energies of H, O and small molecules on Ru, Rh and Ir, derived from measurements, the mean absolute error was 0.33 eV (29% of the mean size) in rev-vdW-DF2, 0.49 (43%) in r²SCAN+rVV10, 0.33 (29%) in optB88-vdW and 0.29 (25%) in RPBE. In rev-vdW-DF2, all of them were too strong. RPBE's error is mostly that of NH₃ and two alkanes, which it binds too weakly or not at all. In rev-vdW-DF2, 7 differences between them of over 0.2 eV (0.61 on average) were 25% off, and 100% had the right sign. So rev-vdW-DF2 missed our pass mark (0.2 eV and 25%, with differences under 50% off and 85% right in sign). Trends between faces are barely tested. No measured case had a halogen, a precursor or a large ligand, or was on Mo or a compound. In all 26 whole reactions that were checked against tabulated enthalpies (of metal halides, carbonyls and RuO₄), all four methods put the way from the gaseous precursor to the film too far uphill, by a mean 1.6 to 1.9 eV a molecule (47% to 57% of the mean size). Their spread doesn't show this error, and how it's shared among the steps is unknown."], "members": [{"member": "CsCl-type RuSi(110)", "rev-vdW-DF2": -3.77, "r²SCAN+rVV10": -3.48, "optB88-vdW": -4.17, "RPBE": -2.31}, {"member": "Ru(0001)", "note": "In DFT 1 of its 4 starts didn't stay whole, and the lowest of those became RuF3* + F*, so this minimum may be a high and short-lived one, whose energy is no guide to how strongly the face binds it.", "rev-vdW-DF2": -4.07, "r²SCAN+rVV10": -4.28, "optB88-vdW": -4.19, "RPBE": -2.42}, {"member": "RuAl(100)", "rev-vdW-DF2": -8.38, "r²SCAN+rVV10": -8.49, "optB88-vdW": -8.62, "RPBE": -7.14}, {"member": "RuAl(110)", "note": "It has a moment, but r²SCAN+rVV10 would make the whole slab a magnet. So that method ran without spin, and its energy includes rev-vdW-DF2's change with spin, of -0.00 eV. In DFT 1 of its 5 starts didn't stay whole, and the lowest of those became RuF3* + F*, so this minimum may be a high and short-lived one, whose energy is no guide to how strongly the face binds it.", "rev-vdW-DF2": -5.24, "r²SCAN+rVV10": -5.11, "optB88-vdW": -5.46, "RPBE": -3.62}], "agreement": {"margin": 0.05, "all methods but RPBE": {"on_each_member's_sign": {"agree": 4, "disagree": 0}, "on_each_pair's_order": {"agree": 5, "disagree": 0, "too_close_to_tell": 1}}, "all methods": {"on_each_member's_sign": {"agree": 4, "disagree": 0}, "on_each_pair's_order": {"agree": 5, "disagree": 0, "too_close_to_tell": 1}}, "r²SCAN+rVV10 against rev-vdW-DF2": {"on_each_member's_sign": {"agree": 4, "disagree": 0}, "on_each_pair's_order": {"agree": 6, "disagree": 0}, "mean_difference": 0.025, "mean_absolute_difference_as_percent_of_the_mean_size": 3.4, "mean_absolute_difference_in_changes_between_members_as_percent_of_their_mean_size": 11.6}, "optB88-vdW against rev-vdW-DF2": {"on_each_member's_sign": {"agree": 4, "disagree": 0}, "on_each_pair's_order": {"agree": 5, "disagree": 0, "too_close_to_tell": 1}, "mean_difference": -0.245, "mean_absolute_difference_as_percent_of_the_mean_size": 4.6, "mean_absolute_difference_in_changes_between_members_as_percent_of_their_mean_size": 5.7}, "RPBE against rev-vdW-DF2": {"on_each_member's_sign": {"agree": 4, "disagree": 0}, "on_each_pair's_order": {"agree": 6, "disagree": 0}, "mean_difference": 1.49, "mean_absolute_difference_as_percent_of_the_mean_size": 27.8, "mean_absolute_difference_in_changes_between_members_as_percent_of_their_mean_size": 9.3}}}]}